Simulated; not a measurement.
{"formula": "Rb2GaNpBr6", "space_group": "P2_1/c", "property": "orbital make-up of the electronic states", "method": {"name": "r²SCAN+U (U = 1 eV on Np), with Löwdin's projections of the states", "program": "dft", "known_error": "We haven't tested it with a U on an f shell, and without a U another choice of orbitals often changes a share by 10 to 60% of itself, and typically moves a centre by 0.1 eV, or by 0.3 for an early metal's d and 0.7 for a metal's p."}, "notes": ["The DFT code projects the states on free atoms' orbitals, made orthogonal by Löwdin's method, and our own script averages over energy, so counts and shares are approximate.", "A shell's centre is the mean energy of the middle 80% of its filled states, over all its element's atoms, and its marks are the means around their 10% and 90% points. Its count includes its share of the bonds, so a formally empty shell has one too.", "Energies are from the valence-band top, and states are counted down to −12 eV, or −17 for Rb 4p, Ga 4s, Ga 4p, Np 6d and Br 4p. A shell may have gaps between its marks, so its centre is a mean and needn't be a level. Weight in a distant band can pull a mark far out, and the centre too.", "The U lowers the filled states of the shell that it acts on and raises the empty ones, so these figures depend on its size.", "In reality the 5f states of Np are much changed by spin–orbit coupling and by correlation, which are left out, so their figures are only a rough guide.", "The shares of the highest filled and the lowest empty state are means over any states that are degenerate with them. Those within 0.3 eV can differ, since a flatter band nearby can outweigh that state.", "The rest of the states lies in shells that aren't named, such as most elements' outer s, or in no orbital, as between the atoms. Most metals' empty p shells aren't projected on, so their neighbours' counts and shares take in part of that weight.", "The d shell of Np is wide enough to take in part of the neighbours' states, so its weight in the filled states can be too high.", "These states are calculated without spin–orbit coupling, which would split Br 4p and Rb 4p.", "The remaining notes are on the crystal's structure and ground state.", "The ground state's moments on neptunium are the spins alone, without the orbital moments that spin–orbit coupling brings. The real moments on neptunium, and their order, may be quite different, or they may vanish.", "r²SCAN+U can choose the wrong magnetic order, or give one to a crystal that really has none."], "caution": "The crystal's structure or ground state is in some doubt; see the notes after the results.", "values": {"filled_shells": {"Rb 4p": {"electrons_per_atom": 6.0, "centre_eV": -10.61, "lower_mark_eV": -10.6, "upper_mark_eV": -10.6}, "Ga 4s": {"electrons_per_atom": 1.9, "centre_eV": -3.48, "lower_mark_eV": -5.2, "upper_mark_eV": -0.8}, "Ga 4p": {"electrons_per_atom": 0.9, "centre_eV": null, "lower_mark_eV": null, "upper_mark_eV": -2.4}, "Np 6d": {"electrons_per_atom": 1.8, "centre_eV": null, "lower_mark_eV": null, "upper_mark_eV": -2.3}, "Np 5f": {"electrons_per_atom": 4.2, "centre_eV": -0.5, "lower_mark_eV": -2.0, "upper_mark_eV": -0.2}, "Br 4p": {"electrons_per_atom": 5.5, "centre_eV": -2.54, "lower_mark_eV": -3.5, "upper_mark_eV": -1.8}}, "shares_within_0.3_eV_of_the_valence_band_top_percent": {"Np 5f": 77, "Br 4p": 18, "Ga 4s": 4, "the rest": 1}, "shares_within_0.3_eV_of_the_conduction_band_bottom_percent": {"Np 5f": 94, "Br 4p": 2, "Ga 4p": 2, "the rest": 2}, "shares_of_the_highest_filled_state_percent": {"Np 5f": 58, "Br 4p": 29, "Ga 4s": 12, "the rest": 1}, "shares_of_the_lowest_empty_state_percent": {"Np 5f": 95, "Ga 4p": 3, "Br 4p": 1, "the rest": 1}, "other_spins_edge_below_the_valence_band_top_eV": 0.67, "other_spins_edge_above_the_conduction_band_bottom_eV": 0.68, "top_and_bottom_have_opposite_spins": false}, "structure": {"cell": {"a": 7.813, "b": 8.479, "c": 13.677, "beta": 123.57}, "sites": [["Rb", "4e", 0.2182, 0.0819, 0.7501], ["Ga", "2a", 0, 0, 0], ["Np", "2d", 0.5, 0, 0.5], ["Br", "4e", 0.1451, 0.1851, 0.4479], ["Br", "4e", 0.2707, 0.7068, 0.4485], ["Br", "4e", 0.3638, 0.0325, 0.2562]], "relaxed_in": "r²SCAN+U (U = 1 eV on Np)", "starting_structure": "a calculated one from the Alexandria database"}, "ground_state": {"method": "r²SCAN+U", "program": "dft", "energy_above_hull_meV_per_atom": 64, "magnetic_order": "ferromagnetic", "kind_of_order_is_decided_in_this_method": false}, "notes_on_the_results": {"notes": ["Part of Ga 4p lies far down, among the s bands, which pull its lower mark down to −14.7 eV, and can pull its centre too, which comes out at −4.78 eV, so neither is given as a value.", "Part of Np 6d lies far down, among the s bands, which pull its lower mark down to −14.8 eV, and can pull its centre too, which comes out at −4.57 eV, so neither is given as a value.", "The highest energy at which Rb 4p holds most of the states is −10.56 eV, and the next band begins 5.25 eV above that.", "The remaining notes are on the crystal's structure and ground state.", "The magnetic order is undecided, since the lowest states are too close to rank with confidence. The spins lie 7.8 Å or more apart and hardly couple, so they would be paramagnetic at all but the lowest temperatures.", "The electrons with a U may settle in several states, and this is the lowest that a search found in this cell."]}, "run_times": {"this_property": ["r²SCAN+U single point with density of states (20 atoms, 36 k-points, 245-point k-mesh for the density of states, spin-polarised): 3.1 min on 16 vCPUs (Intel Xeon)."]}}